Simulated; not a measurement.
{"formula": "RuGe", "space_group": "P2_13", "property": "relaxed structure and ground state", "method": {"name": "PBEsol", "program": "dft", "in_general": "The crystal is relaxed with density functional theory in a plane-wave PAW code, using PBEsol, a GGA functional, with spin. DFT starts from a learned potential's guess (PET-MAD or PET-OMat) where that lies near the starting structure, and from the starting structure too where the guess goes far. A few collinear magnetic orders are tried wherever a moment survives, and the relaxation keeps the starting symmetry unless such an order lowers it. All this is at 0 K, for perfectly ordered crystals, without zero-point energy, spin–orbit coupling, a Hubbard U or long-range dispersion forces."}, "values": {"volume_Å3_per_atom": 14.08, "density_g_per_cm3": 10.24, "formation_energy_eV_per_atom": -0.316, "band_gap_eV": 0.14, "least_direct_gap_eV": 0.26, "magnetic_order": "none"}, "structure": {"cell": {"a": 4.83}, "sites": [["Ru", "4a", 0.3703, 0.3703, 0.3703], ["Ge", "4a", 0.6628, 0.6628, 0.6628]], "relaxed_in": "PBEsol", "starting_structure": "a calculated one from the Materials Project", "before_relaxation": {"space_group": "P2_13", "cell": {"a": 4.857}, "sites": [["Ru", "4a", 0.3725, 0.3725, 0.3725], ["Ge", "4a", 0.664, 0.664, 0.664]]}}, "notes_on_the_results": {"notes": ["Relaxed RuGe: space group P2_13, 8 atoms in the primitive cell, 14.08 Å³ per atom, 10.24 g/cm³", "Neighbours: Ru has 7 Ge (1 at 2.45, 3 at 2.47 and 3 at 2.77 Å) and 6 Ru at 2.96 Å. Ge has 7 Ru (1 at 2.45, 3 at 2.47 and 3 at 2.77 Å). The shortest Ge–Ge distance is 3.00 Å.", "Formation energy: −0.316 eV per atom, from hcp Ru (space group P6_3/mmc) and Ge (space group Fd-3m).", "Magnetism: no moments survive from a start with parallel spins.", "Band gap (PBEsol): 0.14 eV, indirect, from a point near k = (0.2, 0, 0) to a point near k = (0.27, 0.25, 0). The least direct gap is 0.26 eV, at a point near k = (0.27, 0.21, 0). Here k is in the reciprocal axes of the conventional cell."]}, "run_times": {"this_calculation": ["PBEsol single point, 4 runs (8 atoms): from 3 s (5×5×5 k-mesh, light settings) to 5 s (432 k-points) on 4 vCPUs (AMD EPYC), summing to 17 s.", "PBEsol relaxation (8 atoms, 250 k-points, 5 steps): 7 s on 4 vCPUs (AMD EPYC).", "PBEsol single point with band energies, 4 runs (8 atoms, 250 k-points): from 4 s (bands at 15 k-points) to 7 s (bands at 71 k-points) on 4 vCPUs (AMD EPYC), summing to 23 s.", "Together these used 3.1 vCPU-minutes."]}}